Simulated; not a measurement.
{"material": "amorphous SiO₂/largely crystalline HfO₂ with an oxide layer of 75% Sr and 25% Mg", "family": "dipole layers between amorphous silica and largely crystalline hafnia", "design": {"dopant": "Mg", "codopant": "Sr", "share": 75}, "added_cations_1e14_per_cm2": {"Mg": 1.81, "Sr": 5.44}, "method": "Learned potentials made this structure. NEP89 quenched the two films, and PET-MAD relaxed them, and then, with every mass set to 25 u, melted the middle of the stack at 5000 K, held it at 3200 K for 4.5 ps, cooled it to 1400 K in 9 ps and then to 100 K, and relaxed it. r²SCAN at 500 eV (PAW, Γ point, dipole correction) then relaxed it for up to 12 steps, towards 0.12 eV/Å. Atoms tagged 0 stayed where the potentials put them, and those tagged 2 moved as one body. The undoped stacks' and crystalline oxides' values were calculated beforehand in the DFT code, with the same PAW files. A threshold shift is the vacuum step of a blank, which is the same stack with a layer of HfO₂, less this stack's.", "check_against_measurements": "This method missed its check: for six elements, differences between mean shifts were 0.32 V off, where 0.25 was allowed and predicting no change gives 0.44. That supports a large change's direction, and not its size. The other quantities are unchecked. Measured with Sr alone, in other stacks: the most negative of five caps of unknown dose (Kirsch et al., Applied Physics Letters, 2008), whose shifts were 0.25 to 0.6 V in size (Sivasubramani et al., VLSI Symposium 2007).", "limits": "There is no silicon channel, gate metal or fixed charge, and the layer was put at the interface by hand. The potentials have no explicit long-range electrostatics. PET-MAD's energies favour large dipoles more than r²SCAN's do, so it probably exaggerates differences between layers. The slab's free faces can set its gap. The melt's height is fixed by an assumed volume for each oxide, which the added thickness mostly repeats.", "note": "This is one small glass. Its step scatters from glass to glass by 0.6 to 1.2 V, depending on the layer, so only the mean of many is a prediction. A state's shares are as the DFT code divides it among the atoms, and another division would give other shares.", "zero_of_the_shifts": "The blank only adds HfO₂ to HfO₂, which should shift nothing, yet its vacuum step lies 0.26 ± 0.05 V from that of the stack with no layer, for an unknown cause. So the zero of these shifts is unsure by about that much, and those from the blank were mostly more negative than the measured ones.", "threshold_shift_of_all_cells_V": {"mean": -1.016, "standard_error": 0.078, "cells": 127, "mean_from_the_stack_with_no_layer": -0.744}, "r2SCAN": {"vacuum_step_hafnia_less_silica_eV": 0.363, "slab_gap_eV": 3.777, "highest_filled_state_shares": {"Si": 0.0, "O": 0.95, "Hf": 0.05, "Sr": 0.0, "Mg": 0.0}, "lowest_empty_state_shares": {"Si": 0.24, "O": 0.69, "Hf": 0.01, "Sr": 0.05, "Mg": 0.01}, "threshold_shift_V": -1.611, "largest_force_left_eV_per_angstrom": 0.233, "dopants": {"Mg": {"effective_coordination_number": 4.38, "oxygen_bond_angstrom": 2.009, "share_of_its_oxygens_on_Si": 0.44, "share_of_its_oxygens_on_Hf": 0.56}, "Sr": {"effective_coordination_number": 5.21, "oxygen_bond_angstrom": 2.526, "share_of_its_oxygens_on_Si": 0.38, "share_of_its_oxygens_on_Hf": 0.62}}, "Si_O_Si_bridges": 45, "oxygens_on_one_Si": 6, "O_O_bonds": 0}, "structure_from_the_learned_potentials": {"cell_angstrom": [10.5, 10.5, 29.0], "elements": "Si O O O O O O Si O Si O O Si O Si Si O O O O O O O Si O Si Si Si O Si O O Si O Si O O O Si Si O O O O O O Si Si O O O O O O Si Si O O O O O Si Si O O O O Si O Si O Si Hf O O Hf O O Hf Hf Hf O O Hf O O Hf O O O O O O Hf Hf O O Hf O O O O O O O O Hf O O Hf O O Hf Hf O O Hf O O O O O O Hf O Hf O O O Hf O O O Hf Hf Hf Hf O O O O O Hf Hf Sr Sr O Mg O O Sr O O Mg O O Sr Sr Sr O", "tags": "1110101010101110100110010101011000111110100101100001110011010011010000012111122211122211212122121112111211122212212212112221211112122121212122221111111111111111", "positions_angstrom": [[8.29, 3.275, 11.65], [2.462, 9.072, 12.419], [7.803, 6.634, 15.113], [4.388, 4.452, 6.224], [10.174, 6.269, 13.733], [7.135, 4.186, 6.157], [4.578, 2.239, 11.984], [8.097, 5.47, 6.532], [1.924, 2.31, 11.939], [2.338, 1.19, 5.968], [6.271, 1.366, 9.976], [5.652, 2.505, 7.601], [5.495, 7.28, 9.772], [6.908, 6.482, 10.066], [9.313, 7.221, 14.891], [0.326, 8.301, 8.593], [7.882, 8.763, 11.747], [5.387, 7.601, 8.202], [7.51, 8.94, 7.135], [6.018, 0.091, 12.314], [9.257, 6.495, 11.284], [2.685, 3.723, 7.936], [7.8, 0.941, 7.726], [0.603, 2.984, 11.175], [9.202, 10.196, 5.58], [5.99, 1.492, 11.554], [0.176, 9.542, 5.911], [9.797, 5.472, 12.387], [9.549, 5.746, 5.832], [3.302, 2.724, 11.112], [10.236, 6.958, 16.164], [5.148, 8.707, 5.94], [6.307, 1.23, 8.373], [0.181, 9.492, 7.525], [1.573, 8.33, 11.305], [7.124, 2.377, 12.252], [9.428, 8.305, 9.474], [4.232, 6.471, 10.316], [7.354, 5.143, 9.256], [5.132, 10.328, 6.196], [8.58, 4.44, 12.739], [1.743, 5.409, 5.996], [5.978, 4.854, 8.438], [0.46, 4.503, 11.76], [0.517, 6.892, 7.803], [3.407, 1.884, 9.735], [3.208, 5.822, 11.396], [0.481, 6.482, 6.229], [0.49, 7.967, 5.443], [2.345, 2.781, 5.511], [3.814, 0.568, 5.651], [5.55, 8.639, 10.655], [1.509, 8.674, 9.683], [9.634, 2.344, 11.466], [2.765, 4.144, 6.366], [6.256, 7.944, 6.871], [7.832, 3.954, 10.253], [5.656, 8.381, 13.397], [8.501, 5.274, 8.108], [3.126, 4.278, 10.802], [6.557, 0.323, 5.533], [7.849, 10.387, 6.464], [6.286, 9.001, 12.042], [0.022, 8.709, 11.816], [1.267, 0.123, 5.339], [0.954, 2.727, 9.609], [5.297, 0.058, 7.822], [2.272, 2.344, 8.682], [1.971, 1.234, 7.552], [5.749, 4.013, 7.047], [7.004, 6.656, 6.252], [9.192, 8.1, 11.064], [10.116, 2.118, 23.226], [1.868, 7.313, 20.025], [7.407, 3.877, 20.041], [8.92, 3.851, 18.562], [9.835, 1.948, 19.167], [3.718, 3.866, 23.653], [2.275, 7.365, 22.131], [4.866, 5.614, 23.219], [1.319, 2.169, 19.415], [5.005, 9.125, 17.167], [10.046, 9.493, 18.917], [10.114, 5.617, 23.234], [6.116, 5.616, 21.634], [6.158, 0.364, 23.6], [0.207, 2.243, 16.488], [7.424, 2.105, 18.089], [8.966, 7.368, 23.661], [2.139, 0.401, 20.045], [8.969, 0.374, 23.661], [3.572, 7.395, 15.398], [8.967, 3.865, 23.656], [4.865, 9.112, 23.224], [8.664, 0.416, 18.363], [0.865, 9.11, 21.649], [7.466, 9.329, 17.856], [4.873, 3.786, 16.781], [2.22, 6.127, 17.671], [0.909, 3.868, 23.599], [7.247, 7.362, 19.919], [1.825, 1.331, 17.582], [4.812, 7.457, 19.284], [3.393, 9.114, 21.837], [4.588, 1.786, 16.537], [9.891, 5.469, 19.273], [1.344, 5.44, 19.298], [8.645, 2.118, 21.837], [0.909, 0.367, 23.599], [7.531, 7.367, 22.127], [4.881, 0.447, 19.058], [3.718, 7.365, 23.652], [10.116, 9.116, 23.236], [6.098, 5.69, 19.285], [8.644, 9.119, 21.85], [3.39, 5.615, 21.836], [3.596, 0.16, 17.116], [0.872, 2.116, 21.644], [5.122, 5.845, 17.357], [7.331, 0.309, 20.024], [0.864, 5.62, 21.647], [3.396, 2.114, 21.842], [6.159, 3.872, 23.599], [6.043, 2.076, 19.518], [3.718, 0.363, 23.655], [5.99, 9.142, 19.287], [0.912, 2.075, 14.724], [2.461, 9.024, 17.863], [6.236, 4.018, 15.437], [7.532, 0.368, 22.133], [5.061, 3.739, 18.916], [8.643, 5.618, 21.846], [6.158, 7.362, 23.595], [3.776, 7.39, 17.409], [7.529, 3.868, 22.127], [1.352, 9.162, 19.5], [4.864, 2.115, 23.232], [7.579, 5.308, 17.912], [6.118, 2.122, 21.649], [2.281, 3.818, 20.052], [0.908, 7.367, 23.609], [6.119, 9.111, 21.642], [2.28, 3.865, 22.126], [2.281, 0.364, 22.128], [8.977, 7.39, 18.188], [6.976, 9.37, 15.486], [3.402, 4.164, 15.597], [7.846, 4.853, 15.968], [9.482, 0.676, 16.516], [3.116, 10.314, 15.158], [5.378, 6.006, 14.39], [9.172, 8.769, 14.494], [1.834, 6.716, 11.288], [3.664, 8.768, 13.995], [3.618, 5.734, 12.91], [0.745, 3.673, 18.053], [3.296, 2.15, 14.36], [0.574, 10.185, 14.097], [1.71, 5.758, 15.28], [9.229, 3.645, 16.522]]}, "structure_after_r2SCAN": {"cell_angstrom": [10.5, 10.5, 29.0], "elements": "Si O O O O O O Si O Si O O Si O Si Si O O O O O O O Si O Si Si Si O Si O O Si O Si O O O Si Si O O O O O O Si Si O O O O O O Si Si O O O O O Si Si O O O O Si O Si O Si Hf O O Hf O O Hf Hf Hf O O Hf O O Hf O O O O O O Hf Hf O O Hf O O O O O O O O Hf O O Hf O O Hf Hf O O Hf O O O O O O Hf O Hf O O O Hf O O O Hf Hf Hf Hf O O O O O Hf Hf Sr Sr O Mg O O Sr O O Mg O O Sr Sr Sr O", "tags": "1110101010101110100110010101011000111110100101100001110011010011010000012111122211122211212122121112111211122212212212112221211112122121212122221111111111111111", "positions_angstrom": [[8.287, 3.178, 11.586], [2.742, 8.812, 12.361], [8.481, 5.86, 15.293], [4.388, 4.452, 6.224], [10.573, 5.846, 13.608], [7.135, 4.186, 6.157], [4.556, 2.012, 11.978], [8.097, 5.47, 6.532], [1.857, 2.217, 11.853], [2.338, 1.19, 5.968], [6.285, 1.276, 9.977], [5.652, 2.505, 7.601], [5.553, 7.256, 9.769], [6.954, 6.442, 10.065], [9.755, 6.736, 14.818], [0.326, 8.301, 8.593], [8.06, 8.876, 11.696], [5.387, 7.601, 8.202], [7.51, 8.94, 7.135], [6.076, -0.02, 12.365], [9.282, 6.496, 11.38], [2.685, 3.723, 7.936], [7.8, 0.941, 7.726], [0.546, 2.812, 11.054], [9.202, 10.196, 5.58], [6.003, 1.36, 11.558], [0.176, 9.542, 5.911], [9.906, 5.325, 12.26], [9.549, 5.746, 5.832], [3.292, 2.651, 11.193], [10.973, 6.828, 15.858], [5.148, 8.707, 5.94], [6.307, 1.23, 8.373], [0.181, 9.492, 7.525], [1.736, 8.21, 11.271], [7.08, 2.348, 12.212], [9.489, 8.29, 9.524], [4.288, 6.408, 10.229], [7.362, 5.106, 9.253], [5.132, 10.328, 6.196], [8.635, 4.347, 12.651], [1.743, 5.409, 5.996], [5.978, 4.854, 8.438], [0.403, 4.377, 11.417], [0.517, 6.892, 7.803], [3.42, 1.956, 9.733], [3.372, 5.84, 11.436], [0.481, 6.482, 6.229], [0.49, 7.967, 5.443], [2.345, 2.781, 5.511], [3.814, 0.568, 5.651], [5.669, 8.577, 10.689], [1.575, 8.583, 9.647], [9.577, 2.195, 11.376], [2.765, 4.144, 6.366], [6.256, 7.944, 6.871], [7.814, 3.878, 10.199], [6.062, 8.107, 13.379], [8.501, 5.274, 8.108], [3.307, 4.232, 11.113], [6.557, 0.323, 5.533], [7.849, 10.387, 6.464], [6.476, 8.905, 12.058], [0.223, 8.609, 11.843], [1.267, 0.123, 5.339], [0.888, 2.59, 9.495], [5.297, 0.058, 7.822], [2.272, 2.344, 8.682], [1.971, 1.234, 7.552], [5.749, 4.013, 7.047], [7.004, 6.656, 6.252], [9.347, 8.096, 11.134], [10.864, 1.248, 23.114], [2.639, 6.452, 19.916], [8.127, 2.998, 19.929], [9.611, 3.036, 18.456], [10.533, 1.106, 19.084], [4.466, 2.997, 23.541], [3.023, 6.496, 22.019], [5.614, 4.745, 23.107], [2.011, 1.33, 19.352], [5.652, 8.284, 17.171], [10.706, 8.578, 18.817], [10.862, 4.747, 23.122], [6.864, 4.746, 21.522], [6.906, -0.505, 23.488], [0.904, 1.481, 16.416], [8.151, 1.238, 17.939], [9.714, 6.498, 23.549], [2.811, -0.465, 19.919], [9.717, -0.496, 23.549], [4.221, 6.586, 15.427], [9.715, 2.996, 23.544], [5.612, 8.243, 23.112], [9.397, -0.444, 18.299], [1.613, 8.241, 21.537], [8.138, 8.555, 17.717], [5.432, 2.963, 16.603], [2.765, 5.321, 17.554], [1.657, 2.999, 23.487], [7.96, 6.507, 19.759], [2.559, 0.602, 17.481], [5.513, 6.597, 19.228], [4.141, 8.244, 21.725], [5.327, 0.898, 16.353], [10.534, 4.709, 19.127], [1.982, 4.607, 19.231], [9.393, 1.248, 21.725], [1.657, -0.503, 23.487], [8.279, 6.498, 22.015], [5.592, -0.372, 18.978], [4.465, 6.495, 23.54], [10.864, 8.247, 23.124], [6.766, 4.833, 19.182], [9.392, 8.25, 21.738], [4.138, 4.746, 21.724], [4.249, -0.665, 17.118], [1.62, 1.246, 21.532], [5.692, 4.96, 17.304], [8.063, -0.545, 19.915], [1.612, 4.75, 21.535], [4.144, 1.244, 21.73], [6.906, 3.002, 23.487], [6.784, 1.237, 19.4], [4.466, -0.506, 23.543], [6.701, 8.286, 19.188], [1.532, 1.202, 14.655], [3.107, 8.212, 17.802], [6.772, 3.31, 15.257], [8.28, -0.501, 22.021], [5.764, 2.834, 18.744], [9.391, 4.749, 21.734], [6.905, 6.492, 23.483], [4.393, 6.556, 17.412], [8.277, 2.999, 22.015], [2.001, 8.282, 19.437], [5.612, 1.246, 23.12], [8.213, 4.423, 17.803], [6.866, 1.252, 21.537], [2.988, 2.981, 19.934], [1.656, 6.498, 23.497], [6.867, 8.242, 21.53], [3.028, 2.995, 22.014], [3.029, -0.505, 22.016], [9.577, 6.554, 17.918], [7.346, 9.165, 15.504], [3.911, 3.297, 15.436], [8.425, 3.99, 15.875], [10.244, -0.131, 16.45], [3.694, 9.414, 15.211], [6.018, 5.423, 14.3], [9.276, 8.186, 14.338], [1.922, 6.57, 11.252], [4.07, 7.917, 13.897], [3.952, 6.04, 12.902], [1.366, 2.868, 18.023], [3.848, 1.131, 14.294], [1.004, 9.264, 14.516], [2.287, 5.102, 15.195], [9.93, 2.896, 16.375]]}, "run_times": ["melt and quench of 2 cells with the learned potential PET-MAD, 64 runs (160 atoms): 2,063 to 6,401 s each on 4 vCPUs (AMD EPYC, Intel Xeon).", "r²SCAN relaxation, 127 runs (160 atoms): 87 to 799 s each on 16 vCPUs (AMD EPYC, Intel Xeon).", "HSE06 single point, 4 runs (160 atoms): 402 to 529 s each on 16 vCPUs (AMD EPYC)."]}